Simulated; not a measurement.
{"formula": "PtAg6Au", "space_group": "P4/mmm", "property": "orbital make-up of the electronic states", "method": {"name": "r²SCAN, with Löwdin's projections of the states", "program": "our DFT code", "known_error": "In our tests on 61 crystals, our DFT code and VASP agreed within 0.05 eV on a centre and 1 point on a share nine times in ten, but another choice of orbitals often changes a share by 10 to 60% of itself, and typically moves a centre by 0.1 eV, or by 0.3 for an early metal's d and 0.7 for a metal's p."}, "notes": ["Our DFT code projects the states on free atoms' orbitals, made orthogonal by Löwdin's method, and our own script averages over energy, so counts and shares are approximate.", "A shell's centre is the mean energy of the middle 80% of its filled states, over all its element's atoms, and its marks are the means around their 10% and 90% points. Its count includes its share of the bonds, so a formally empty shell has one too.", "Energies are from the Fermi level, and states are counted down to −12 eV. A shell may have gaps between its marks, so its centre is a mean and needn't be a level. Weight in a distant band can pull a mark far out, and the centre too.", "Densities of states are of both spins, and are converged to about 5%, except beside narrow peaks and in dips. Those at the Fermi level are averaged over about 0.1 eV, so beside a steep edge they take in its tail.", "These states are calculated without spin–orbit coupling, which would split Au 5d and Pt 5d."], "caution": "Some of these results are doubtful; see the notes after them.", "structure": {"cell": {"a": 4.077, "c": 8.155}, "sites": [["Pt", "1a", 0, 0, 0], ["Ag", "1c", 0.5, 0.5, 0], ["Ag", "1d", 0.5, 0.5, 0.5], ["Ag", "4i", 0, 0.5, 0.2461], ["Au", "1b", 0, 0, 0.5]], "relaxed_in": "r²SCAN", "starting_structure": "a calculated one from the Alexandria database"}, "values": {"filled_shells": {"Pt 5d": {"electrons_per_atom": 9.3, "centre_eV": -2.2, "lower_mark_eV": -5.0, "upper_mark_eV": -1.2}, "Ag 4d": {"electrons_per_atom": 9.9, "centre_eV": -4.56, "lower_mark_eV": -6.0, "upper_mark_eV": -2.9}, "Au 5d": {"electrons_per_atom": 9.8, "centre_eV": -4.29, "lower_mark_eV": -6.1, "upper_mark_eV": -2.8}}, "states_at_the_fermi_level_per_eV_per_atom": 0.22, "mean_states_per_eV_per_atom_in_ranges_from_the_fermi_level": {"−1.5 to 0 eV": 0.48, "−0.3 to 0 eV": 0.24, "0 to 0.3 eV": 0.21, "0 to 1.5 eV": 0.25}, "shares_at_the_fermi_level_percent": {"Ag 4d": 13, "Pt 5d": 12, "Au 5d": 3, "the rest": 72}, "states_at_the_fermi_level_per_eV_per_atom_of_its_element": {"Pt 5d": 0.21, "Ag 4d": 0.037, "Au 5d": 0.043}}, "ground_state": {"method": "r²SCAN", "program": "our DFT code", "energy_above_hull_meV_per_atom": 7, "magnetic_order": "none"}, "notes_on_the_results": {"notes": ["Within 1.5 eV of the Fermi level the density of states, per eV and atom and averaged over about 0.1 eV, is highest (1.34) at the lower end of that range. Within 1.5 eV of the Fermi level it is lowest (0.21) at +0.15 eV.", "The rest of the states lies in shells that aren't named, such as most elements' outer s, or in no orbital, as between the atoms. At the Fermi level it is so large that the named shells are a poor description. Most metals' empty p shells aren't projected on, so their neighbours' counts and shares take in part of that weight."]}, "run_times": {"this_property": ["Our DFT code, r²SCAN single point with density of states (8 atoms, 405 k-points, 2,048-point k-mesh for the density of states): 12 s on 16 vCPUs (AMD EPYC)."]}}